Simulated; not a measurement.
{"series": "Permittivity and gap: rutile TiO₂ with 2 La for Ti and 1 O vacancy in 8 formula units, in the lowest arrangement found, as a (001) film under biaxial strain", "what_changes": "the strain", "about": "These values are gathered from the members' own records, and the series may have further members that aren't given here. A pair of members is compared in the methods that have both. The methods disagree on it if two put it in opposite orders, each by more than any stated margin, and it's otherwise too close to tell if one is within that margin. Signs are counted likewise. A percentage is null where the mean size is within the margin. Agreement between methods doesn't show that they're right.", "quantities": [{"quantity": "1000 over the static permittivity normal to the film", "methods_and_checks": ["DFT in VASP at 0 K, in small ordered cells, from structures that the learned potential PET-MAD proposed. Each functional has its own relaxations. A ferroelectric cell's permittivity is that of one frozen domain. So a dopant or strain that makes it more polar can lower it here, and yet raise it at room temperature, by bringing the Curie point nearer. No such permittivity has a check against measurements. Of the checks against measurements that bear on such cells, r²SCAN+rVV10 passed 1 and missed 4, as the members' records say. It missed the check of changes with doping and alloying. A doped cell is one arrangement in one shape of cell, either of which can decide the sign of a change. Undoped rutile TiO₂ is much too soft here. Its permittivity in r²SCAN+rVV10 is about 270 along a and 440 along c, against a measured 90 and 167 at room temperature, and 115 and 251 at 4 K (Samara and Peercy). So it probably turns polar too readily with strain or dopants. In PBEsol even the stress-free crystal distorts, by its vibration at (½, ½, ¼), which the real one doesn't."], "members": [{"member": "−2%", "note": "By formal charges, its ions' shifts give a polarisation in µC/cm² of 10.1 in r²SCAN+rVV10, 8.9 in PBEsol and 9.9 in the LDA. Its own record lists a doubt.", "r²SCAN+rVV10": 38.8, "PBEsol": 36.5, "LDA": 41.6}, {"member": "0%", "note": "By formal charges, its ions' shifts give a polarisation in µC/cm² of 8.8 in r²SCAN+rVV10, 6.1 in PBEsol and 7.9 in the LDA. Its own record lists a doubt.", "r²SCAN+rVV10": 40.1, "PBEsol": 29.9, "LDA": 40.4}, {"member": "+2%", "note": "By formal charges, its ions' shifts give a polarisation in µC/cm² of 6.5 in r²SCAN+rVV10, 6.5 in PBEsol and 5.8 in the LDA. Its own record lists a doubt.", "r²SCAN+rVV10": 34.2, "PBEsol": 30.1, "LDA": 32.8}], "agreement": {"margin": 0.5, "all methods": {"on_each_member's_sign": {"agree": 3, "disagree": 0}, "on_each_pair's_order": {"agree": 1, "disagree": 1, "too_close_to_tell": 1}}, "PBEsol against r²SCAN+rVV10": {"on_each_member's_sign": {"agree": 3, "disagree": 0}, "on_each_pair's_order": {"agree": 1, "disagree": 1, "too_close_to_tell": 1}, "mean_difference": -5.53, "mean_absolute_difference_as_percent_of_the_mean_size": 14.7, "mean_absolute_difference_in_changes_between_members_as_percent_of_their_mean_size": 133.9}, "LDA against r²SCAN+rVV10": {"on_each_member's_sign": {"agree": 3, "disagree": 0}, "on_each_pair's_order": {"agree": 2, "disagree": 1}, "mean_difference": 0.567, "mean_absolute_difference_as_percent_of_the_mean_size": 4.0, "mean_absolute_difference_in_changes_between_members_as_percent_of_their_mean_size": 71.2}}}, {"quantity": "1000 over the mean static permittivity", "methods_and_checks": ["DFT in VASP at 0 K, in small ordered cells, from structures that the learned potential PET-MAD proposed. Each functional has its own relaxations. A ferroelectric cell's permittivity is that of one frozen domain. So a dopant or strain that makes it more polar can lower it here, and yet raise it at room temperature, by bringing the Curie point nearer. No such permittivity has a check against measurements. Of the checks against measurements that bear on such cells, r²SCAN+rVV10 passed 1 and missed 4, as the members' records say. It missed the check of changes with doping and alloying. A doped cell is one arrangement in one shape of cell, either of which can decide the sign of a change. Undoped rutile TiO₂ is much too soft here. Its permittivity in r²SCAN+rVV10 is about 270 along a and 440 along c, against a measured 90 and 167 at room temperature, and 115 and 251 at 4 K (Samara and Peercy). So it probably turns polar too readily with strain or dopants. In PBEsol even the stress-free crystal distorts, by its vibration at (½, ½, ¼), which the real one doesn't."], "members": [{"member": "−2%", "note": "By formal charges, its ions' shifts give a polarisation in µC/cm² of 10.1 in r²SCAN+rVV10, 8.9 in PBEsol and 9.9 in the LDA. Its own record lists a doubt.", "r²SCAN+rVV10": 44.7, "PBEsol": 42.8, "LDA": 46.8}, {"member": "0%", "note": "By formal charges, its ions' shifts give a polarisation in µC/cm² of 8.8 in r²SCAN+rVV10, 6.1 in PBEsol and 7.9 in the LDA. Its own record lists a doubt.", "r²SCAN+rVV10": 42.1, "PBEsol": 36.8, "LDA": 43.7}, {"member": "+2%", "note": "By formal charges, its ions' shifts give a polarisation in µC/cm² of 6.5 in r²SCAN+rVV10, 6.5 in PBEsol and 5.8 in the LDA. Its own record lists a doubt.", "r²SCAN+rVV10": 33.9, "PBEsol": 30.8, "LDA": 36.1}], "agreement": {"margin": 0.5, "all methods": {"on_each_member's_sign": {"agree": 3, "disagree": 0}, "on_each_pair's_order": {"agree": 3, "disagree": 0}}, "PBEsol against r²SCAN+rVV10": {"on_each_member's_sign": {"agree": 3, "disagree": 0}, "on_each_pair's_order": {"agree": 3, "disagree": 0}, "mean_difference": -3.43, "mean_absolute_difference_as_percent_of_the_mean_size": 8.5, "mean_absolute_difference_in_changes_between_members_as_percent_of_their_mean_size": 31.5}, "LDA against r²SCAN+rVV10": {"on_each_member's_sign": {"agree": 3, "disagree": 0}, "on_each_pair's_order": {"agree": 3, "disagree": 0}, "mean_difference": 1.97, "mean_absolute_difference_as_percent_of_the_mean_size": 4.9, "mean_absolute_difference_in_changes_between_members_as_percent_of_their_mean_size": 5.6}}}, {"quantity": "the permittivity between fields of ±1 MV/cm normal to the film", "methods_and_checks": ["DFT in VASP at 0 K, in small ordered cells, from structures that the learned potential PET-MAD proposed. Each functional has its own relaxations. Of the checks against measurements that bear on such cells, r²SCAN+rVV10 passed none and missed 1, as the members' records say. A doped cell is one arrangement in one shape of cell, either of which can decide the sign of a change."], "members": [{"member": "−2%", "note": "Its own record lists a doubt.", "r²SCAN+rVV10": 25.7, "PBEsol": 27.3, "LDA": 24.0}, {"member": "0%", "note": "Its own record lists a doubt.", "r²SCAN+rVV10": 24.9, "PBEsol": 33.3, "LDA": 24.8}, {"member": "+2%", "note": "Its own record lists a doubt.", "r²SCAN+rVV10": 29.4, "PBEsol": 33.2, "LDA": 30.5}], "agreement": {"margin": 0.9, "all methods": {"on_each_member's_sign": {"agree": 3, "disagree": 0}, "on_each_pair's_order": {"agree": 1, "disagree": 0, "too_close_to_tell": 2}}, "PBEsol against r²SCAN+rVV10": {"on_each_member's_sign": {"agree": 3, "disagree": 0}, "on_each_pair's_order": {"agree": 1, "disagree": 0, "too_close_to_tell": 2}, "mean_difference": 4.6, "mean_absolute_difference_as_percent_of_the_mean_size": 17.3, "mean_absolute_difference_in_changes_between_members_as_percent_of_their_mean_size": 151.1}, "LDA against r²SCAN+rVV10": {"on_each_member's_sign": {"agree": 3, "disagree": 0}, "on_each_pair's_order": {"agree": 2, "disagree": 0, "too_close_to_tell": 1}, "mean_difference": -0.233, "mean_absolute_difference_as_percent_of_the_mean_size": 3.6, "mean_absolute_difference_in_changes_between_members_as_percent_of_their_mean_size": 62.2}}}, {"quantity": "the gap, in eV", "methods_and_checks": ["DFT in VASP at 0 K, in small ordered cells, from structures that the learned potential PET-MAD proposed. Each functional has its own relaxations, but for the hybrids and any G₀W₀, which are on the r²SCAN+rVV10 structures. Of the checks against measurements that bear on such cells, HSE06 passed 1 and missed none, as the members' records say. A doped cell is one arrangement in one shape of cell, either of which can decide the sign of a change."], "members": [{"member": "−2%", "note": "Its own record lists a doubt.", "r²SCAN+rVV10": 3.15, "PBEsol": 2.7, "LDA": 2.71, "HSE06": 4.42, "dielectric-dependent hybrid": 4.62}, {"member": "0%", "note": "Its own record lists a doubt.", "r²SCAN+rVV10": 3.07, "PBEsol": 2.65, "LDA": 2.65, "HSE06": 4.32, "dielectric-dependent hybrid": 4.54}, {"member": "+2%", "note": "Its own record lists a doubt.", "r²SCAN+rVV10": 3.02, "PBEsol": 2.6, "LDA": 2.62, "HSE06": 4.27, "dielectric-dependent hybrid": 4.48}], "agreement": {"margin": 0.02, "all methods": {"on_each_member's_sign": {"agree": 3, "disagree": 0}, "on_each_pair's_order": {"agree": 3, "disagree": 0}}, "PBEsol against r²SCAN+rVV10": {"on_each_member's_sign": {"agree": 3, "disagree": 0}, "on_each_pair's_order": {"agree": 3, "disagree": 0}, "mean_difference": -0.43, "mean_absolute_difference_as_percent_of_the_mean_size": 14.0, "mean_absolute_difference_in_changes_between_members_as_percent_of_their_mean_size": 23.1}, "LDA against r²SCAN+rVV10": {"on_each_member's_sign": {"agree": 3, "disagree": 0}, "on_each_pair's_order": {"agree": 3, "disagree": 0}, "mean_difference": -0.42, "mean_absolute_difference_as_percent_of_the_mean_size": 13.6, "mean_absolute_difference_in_changes_between_members_as_percent_of_their_mean_size": 30.8}, "HSE06 against r²SCAN+rVV10": {"on_each_member's_sign": {"agree": 3, "disagree": 0}, "on_each_pair's_order": {"agree": 3, "disagree": 0}, "mean_difference": 1.26, "mean_absolute_difference_as_percent_of_the_mean_size": 40.8, "mean_absolute_difference_in_changes_between_members_as_percent_of_their_mean_size": 15.4}, "dielectric-dependent hybrid against r²SCAN+rVV10": {"on_each_member's_sign": {"agree": 3, "disagree": 0}, "on_each_pair's_order": {"agree": 3, "disagree": 0}, "mean_difference": 1.47, "mean_absolute_difference_as_percent_of_the_mean_size": 47.6, "mean_absolute_difference_in_changes_between_members_as_percent_of_their_mean_size": 7.7}}}]}